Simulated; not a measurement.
{"formula": "Ca5V3O12Cl", "space_group": "P6_3/m", "property": "band gap under pressure", "method": {"name": "r²SCAN, from cells of slightly less and more volume with the shape and atoms relaxed, at 0 K", "program": "dft", "known_error": "In our tests of r²SCAN on nine mostly stiff crystals without moments, the gap's dE/d ln V was on average 1.0 eV from the measured one and its dE/dP 7 meV per GPa, though a soft crystal's error per GPa can be many times that."}, "notes": ["The remaining notes are on the crystal's structure and ground state.", "In our tests on thirteen oxides of pentavalent V, the gap in r²SCAN was from 13% narrower than the measured one to 30% wider, and more often wider."], "caution": "Some of these results are doubtful; see the notes after them.", "values": {"gap_slope_with_pressure_meV_per_GPa": null, "gap_slope_with_log_volume_eV": null, "least_direct_gap_slope_with_log_volume_eV": null, "hydrostatic_bulk_modulus_GPa": 71.8}, "structure": {"cell": {"a": 10.186, "c": 6.669}, "sites": [["Ca", "4f", "1/3", "2/3", 0.0043], ["Ca", "6h", 0.2689, 0.0354, 0.25], ["V", "6h", 0.416, 0.3847, 0.25], ["O", "6h", 0.1551, 0.6392, 0.25], ["O", "6h", 0.5314, 0.1432, 0.25], ["O", "12i", 0.0856, 0.3513, 0.5484], ["Cl", "2b", 0, 0, 0]], "relaxed_in": "r²SCAN", "starting_structure": "a calculated one from the Materials Project"}, "ground_state": {"method": "r²SCAN", "program": "dft", "energy_above_hull_meV_per_atom": 0, "band_gap_eV": 4.24, "magnetic_order": "none"}, "notes_on_the_results": {"notes": ["With 2% less and more volume (steps of 0.02 in ln V), and the shape and atoms relaxed, the pressure changes by +1.49 and −1.38 GPa, which is a bulk modulus of 71.8 GPa. Each 1% of volume changes a by 0.42% and c by 0.16%.", "The r²SCAN gap changes by +25 meV when squeezed and by −46 meV when stretched. Those make no single slope. The squeezed side alone gives a dE/d ln V of −1.25 eV and the stretched side −2.32, and neither counts as a result.", "The least direct gap changes by +28 meV when squeezed and by −96 meV when stretched. Those make no single slope. The squeezed side alone gives a dE/d ln V of −1.41 eV and the stretched side −4.79, and neither counts as a result."]}, "run_times": {"this_property": ["r²SCAN relaxation in a fixed cell, 5 runs (42 atoms, 96 k-points): from 21 s (2 steps) to 45 s (5 steps) on 16 vCPUs (AMD EPYC), summing to 2.9 min.", "r²SCAN single point with band energies, 3 runs (42 atoms, 36 k-points, bands at 33 k-points): 22 to 23 s each on 16 vCPUs (AMD EPYC), summing to 67 s.", "Together these used 64 vCPU-minutes."]}}